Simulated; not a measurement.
{"formula": "LaNbVO6", "space_group": "C2", "property": "band gap", "method": {"name": "HSE06, without phonons or spin–orbit coupling", "program": "dft", "known_error": "In our tests on seven magnetic oxides of Ti or V, HSE06's gap was 0.9 to 2.2 eV wider than the measured one."}, "notes": ["The least direct gap is taken within one spin.", "HSE06's band edges were sought on its k-mesh, at points where the ground state's bands lie at or near their edges, and where its own levels pointed to a narrower gap. So a place that symmetry doesn't fix is usually taken from those bands, and is only rough.", "Excitations within a partly filled d shell can absorb light far below this gap.", "Coordinates of k are in the reciprocal axes of the conventional cell.", "The remaining notes are on the crystal's structure and ground state.", "r²SCAN+U can choose the wrong magnetic order, or give one to a crystal that really has none.", "A U can give moments to a compound with one d electron that really has none, as it does the metal SrVO₃, and VO₂, whose ions really pair."], "caution": "The crystal's structure or ground state is in some doubt; see the notes after the results.", "structure": {"cell": {"a": 5.113, "b": 9.087, "c": 5.185, "beta": 91.37}, "sites": [["La", "2a", 0, 0, 0], ["Nb", "2b", 0, 0.6605, 0.5], ["V", "2b", 0, 0.3352, 0.5], ["O", "4c", 0.125, 0.4973, 0.2874], ["O", "4c", 0.1817, 0.1861, 0.2864], ["O", "4c", 0.1961, 0.8142, 0.2968]], "relaxed_in": "r²SCAN+U (U = 1 eV on V)", "starting_structure": "a calculated one from the Alexandria database"}, "values": {"band_gap_eV": 3.04, "gap_type": "indirect", "valence_top_at": "zone-boundary point k = (0, 1, 0.5)", "conduction_bottom_at": "near k = (0.17, 1, 0.21)", "least_direct_gap_eV": 3.07, "least_direct_gap_at": "near k = (0.13, 0.96, −0.5)", "sizes_of_the_largest_moments_within_atomic_spheres_μB": {"V": 0.78}}, "ground_state": {"method": "r²SCAN+U", "program": "dft", "energy_above_hull_meV_per_atom": 61, "band_gap_eV": 1.42, "magnetic_order": "ferromagnetic", "kind_of_order_is_decided_in_this_method": false}, "notes_on_the_results": {"notes": ["Both edges belong to the majority spin.", "The remaining notes are on the crystal's structure and ground state.", "The magnetic order is undecided, since the lowest states are too close to rank with confidence.", "The gap depends on the order: in r²SCAN+U and on the same k-points, another state, with opposed spins and no net moment, has a gap that is 0.07 eV wider."]}, "run_times": {"this_property": ["HSE06 single point with band energies (9 atoms, 4×4×4 k-mesh, bands at 7 k-points, spin-polarised): 53 s on 16 vCPUs (AMD EPYC)."]}}